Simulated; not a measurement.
{"formula": "AgZn2GaO4", "space_group": "I-42m", "property": "point defect", "of": {"defect": "Zn on Ag's site"}, "method": {"name": "r²SCAN supercell at one k-point, searched from several starting structures in PBEsol, corrected for its size, and set against HSE06's band edges", "program": "VASP 6.6.1, with our DFT code for the band edges and the permittivity, and pydefect 0.10.1 for the correction"}, "notes": ["Charges from +1 to −1 were calculated, in a supercell of 64 atoms whose images lie 9.7 Å apart. There, at one mean-value k-point, away from Γ, VASP relaxed eight defect structures with PBEsol, and then, with r²SCAN, the best at each charge that the defect held. A relaxation stops, often at its first step in the second functional, once it is predicted to gain under 4 meV more in the first or 8 meV in the second, and that gain is counted. One that runs out of steps may have up to 50 meV left. The size correction (after Kumagai and Oba) uses a static permittivity of 9.4 to 10.9 by axis.", "Only the nearest neighbours are listed, so longer bonds may be left out.", "The remaining notes are on the crystal's structure and ground state.", "r²SCAN puts Cu's and Ag's filled d levels too high, so such a compound's gap is typically 0.8 to 1.5 eV too narrow, and can close."], "caution": "Some of these results are doubtful; see the notes after them.", "values": {"host_band_gap_eV": 1.65, "stable_charges": [1, 0], "further_charges_may_be_stable": true, "transition_levels": [{"charges": "+1/0", "above_valence_band_eV": 1.62, "below_conduction_band_eV": 0.03, "kind": "shallow donor"}], "formation_energy_with_fermi_level_at_valence_band_top_eV": {"+1": -1.28, "0": 0.34}, "formation_energy_with_fermi_level_in_mid_gap_eV": -0.46, "growth_for_these_energies": {"chemical_potentials_from_elements_at_0_K_eV": {"Zn": -2.71, "Ag": 0.0}, "in_equilibrium_with": ["the phases into which the crystal would decompose, in its place", "elemental Ag", "solid ZnO from the Materials Project", "solid AgGaO₂ from the Materials Project", "solid ZnGa₂O₄ from the Materials Project"]}}, "structure": {"cell": {"a": 4.84, "c": 8.588}, "sites": [["Ag", "2a", 0, 0, 0], ["Zn", "4d", 0, 0.5, 0.25], ["Ga", "2b", 0, 0, 0.5], ["O", "8i", 0.2091, 0.2091, 0.3637]], "relaxed_in": "r²SCAN", "starting_structure": "a calculated one from the Alexandria database"}, "ground_state": {"method": "r²SCAN", "program": "our DFT code", "energy_above_hull_meV_per_atom": 79, "magnetic_order": "none"}, "notes_on_the_results": {"notes": ["Aligned by the mean electrostatic potential, HSE06's valence-band top lies 0.85 eV below r²SCAN's, and its conduction-band bottom 0.36 eV above r²SCAN's, whose gap is 0.44 eV with the supercell's settings. Unless it is said below, a deep level stays put while those edges move, so its depth changes by that edge's shift.", "The level (+1/0) is shallow: no deeper state of its electron was found by a search that began in PBEsol, and a hydrogen-like model with a calculated band mass of 0.19 free-electron masses binds it by roughly 0.027 eV.", "At a charge of +1, it has 4 O at 2.02 Å, where Ag had 4 O at 2.31 Å.", "By these energies the crystal can't form from O₂ at 1000 K and 1 bar (−1.10 eV for O), so, of the growths that its competing phases allow, the one that needs the least of that gas is taken, whether or not it is the best. These energies put the crystal 79 meV per atom above its competing phases of other formulas, so it is taken as level with them, which narrows the chemical potentials' range or fixes them.", "At a charge of −1 the extra electrons spread widely from each of the search's usual starting structures that settled in PBEsol, whose conduction band lies too low. So three distorted starting structures were relaxed again at a k-point where that band lies 1.03 eV higher. None gave a settled structure with those electrons localised in the gap. A DX centre isn't ruled out.", "With the Fermi level less than 1.28 eV above the valence-band top its energy is below zero, so it would form until it had pushed the Fermi level back. No growth is in equilibrium with so unstable a crystal. Its own atoms' chemical potentials are on average 0.08 eV higher than those that are used, and one element's may be many times that, which would shift the formation energies, but not the levels."], "on_the_method": {"known_error": "This sort of defect wasn't checked systematically, but donors' levels deeper than 0.1 eV were 0.4 eV from measured ones on average, and anion vacancies' 0.6 eV; formation energies were 0.5 eV off for Schottky and Frenkel pairs, nearly all in halides, and a like calculation of neutral oxygen vacancies was 0.8 eV off."}}, "run_times": {"this_property": ["Our DFT code, r²SCAN single point (8 atoms, 5×5×5 k-mesh): 4 s on 4 vCPUs (AMD EPYC 9R45).", "Our DFT code, HSE06 single point (8 atoms, 6×6×6 k-mesh): 22 s on 16 vCPUs (AMD EPYC).", "Our DFT code, r²SCAN single point with band energies (8 atoms, 6×6×6 k-mesh, bands at 4 k-points): 7 s on 4 vCPUs (AMD EPYC).", "Our DFT code, r²SCAN DFPT Γ-point phonons, permittivity and Born charges with their ground state (8 atoms, 432 k-points, 12×12×12 k-mesh for the density and further k-points of its own for the field's response): 2.1 min on 16 vCPUs (AMD EPYC).", "pydefect, finite-size charge corrections, 7 runs: 2 to 3 s each on 4 vCPUs (Intel Xeon), summing to 18 s.", "Its runs, timed or not, include those on the perfect crystal, and any on an element, but not those behind its hull of competing phases."]}}